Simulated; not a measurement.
{"formula": "NdFeSi2", "space_group": "Cmcm", "property": "plasma frequency and Fermi velocity", "method": {"name": "r²SCAN", "program": "Our DFT code and BoltzTraP2 26.3.1", "known_error": "In our tests on 28 metals, its plasma frequencies missed the measured ones by 13% in the median and were mostly too high, most of all in the magnets Fe and FeSn, at 1.7 and 2.6 times the measured."}, "notes": ["BoltzTraP2 interpolated the bands from 8501 irreducible k-points. The sums over the Fermi surface are at 300 K, without spin–orbit coupling, averaged over magnetic domains. The plasma frequency is Drude's, unscreened. All electrons are taken to have one mean free path λ, which isn't calculated. Correlations that make electrons heavier are left out.", "These are the figures of the magnetic order that is given, and can change much with that order.", "The remaining notes are on the crystal's structure and ground state.", "A real form can lie above another if it is made at high pressure or temperature. DFT can also misrank two forms, as r²SCAN puts rutile above anatase, and hcp Co above bcc.", "Nd is calculated as trivalent, with its 4f electrons held in the core, so their moment and levels are left out. Its PAW file is pslibrary's, regenerated with an added f projector that was set by agreement with VASP.", "r²SCAN puts the magnetic metals Cr, Fe and Co too low in energy beside many of their compounds, so one that has been made can seem unstable, most of all where that element is among its competing phases.", "r²SCAN can give a metal moments that are too large, or that the real one lacks, and can choose the wrong order."], "caution": "The crystal's structure or ground state is in some doubt; see the notes after the results.", "values": {"plasma_frequency_eV": 1.96, "rms_fermi_velocity_1e5_m_per_s": 2.68, "resistivity_times_mean_free_path_1e-16_ohm_m2": 37.8, "lowest_plasma_frequency_eV": 1.89, "highest_plasma_frequency_eV": 2.04, "resistivity_times_mean_free_path_along_best_axis_1e-16_ohm_m2": 35.5, "resistivity_times_mean_free_path_along_worst_axis_1e-16_ohm_m2": 39.5}, "structure": {"cell": {"a": 4.12, "b": 17.057, "c": 4.04}, "sites": [["Nd", "4c", 0, 0.1042, 0.25], ["Fe", "4c", 0, 0.7495, 0.25], ["Si", "4c", 0, 0.318, 0.25], ["Si", "4c", 0, 0.4633, 0.25]], "relaxed_in": "r²SCAN", "starting_structure": "a measured one from the Crystallography Open Database"}, "ground_state": {"method": "r²SCAN", "program": "our DFT code", "energy_above_hull_meV_per_atom": 6, "magnetic_order_without_4f_moments": "antiferromagnetic"}, "notes_on_the_results": {"notes": ["The plasma frequency is 2.04 eV along c, 1.96 along a and 1.89 along b, with a root mean square of 1.96. On their own k-mesh, these sums have 0.36 states per eV and atom at the Fermi level.", "The resistivity times λ is 35.5 × 10⁻¹⁶ Ω m² along c, 38.4 along a and 39.5 along b, with a harmonic mean of 37.8.", "The remaining notes are on the crystal's structure and ground state.", "The crystal lies 6 meV per atom above another structure of this formula, one built by analogy with a form of SmFeSi₂, in space group P2_1/m.", "In its magnetic order, a distortion strains the crystal by up to 0.9%, which is averaged out in the structure that is given."]}, "run_times": {"this_property": ["Our DFT code, r²SCAN single point with band energies, 27 runs (16 atoms, 350 k-points, spin-polarised): from 65 s (bands at 141 k-points) to 2.1 min (bands at 607 k-points) on 16 vCPUs (AMD EPYC), summing to 43 min.", "BoltzTraP2, band interpolation and Boltzmann transport, 4 runs (16 atoms, 14 bands): from 3 s (141 irreducible k-points) to 52 s (3,028 irreducible k-points) on 4 vCPUs (AMD EPYC), summing to 67 s.", "BoltzTraP2, band interpolation and Boltzmann transport (16 atoms, 14 bands, 8,501 irreducible k-points): 3.5 min on 32 vCPUs (AMD EPYC).", "Together these used 13 vCPU-hours."]}}